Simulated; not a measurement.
{"formula": "K2PbZn2Se4", "space_group": "C2/m", "property": "Bader charges", "method": {"name": "r²SCAN+rVV10, with Bader's analysis of the density", "program": "our DFT code", "known_error": "In our tests on over 100 crystals, our DFT code's and VASP's mean charges of an element differed by 0.01 e in the median, and by about 0.3 e at most, in perchlorates, where our DFT code's match a calculation with all the electrons."}, "notes": ["A Bader charge is not an oxidation state: in a salt it's usually smaller, and in an alloy it also counts how the atoms share the space.", "Our own script averages the atoms' charges, and gives any maximum of the density on a bond between two like atoms of a non-metal or metalloid to those atoms.", "The values leave out spin–orbit coupling.", "The remaining notes are on the crystal's structure and ground state.", "Without spin–orbit coupling, the gap in r²SCAN+rVV10 of a compound of Pb, Bi or Po can be far wider than the real one, as it is in PbTe and Bi₂Te₃.", "With spin–orbit coupling a gap in r²SCAN+rVV10 is usually too narrow, so it needn't be nearer the real one than the gap without."], "structure": {"cell": {"a": 16.009, "b": 4.138, "c": 7.929, "beta": 111.03}, "sites": [["K", "4i", 0.1251, 0, 0.5381], ["Pb", "2a", 0, 0, 0], ["Zn", "4i", 0.3269, 0, 0.0224], ["Se", "4i", 0.2105, 0, 0.1768], ["Se", "4i", 0.472, 0, 0.2534]], "relaxed_in": "r²SCAN+rVV10", "starting_structure": "a calculated one from the Alexandria database"}, "values": {"mean_charges_e": {"K": 0.82, "Pb": 0.94, "Zn": 0.78, "Se": -1.03}, "mean_basin_volumes_Å3": {"K": 22.4, "Pb": 24.6, "Zn": 14.4, "Se": 36.6}}, "ground_state": {"method": "r²SCAN+rVV10", "program": "our DFT code", "energy_above_hull_meV_per_atom": 23, "magnetic_order": "none"}, "run_times": {"this_property": ["Our DFT code, r²SCAN+rVV10 single point with Bader charges (9 atoms, 160 k-points): 44 s on 4 vCPUs (Intel Xeon)."]}}